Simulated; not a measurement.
{"formula": "LaNiZn", "space_group": "C2/m", "property": "plasma frequency and Fermi velocity", "method": {"name": "r²SCAN", "program": "The DFT code and BoltzTraP2 26.3.1", "known_error": "In our tests on 28 metals, its plasma frequencies missed the measured ones by 13% in the median and were mostly too high, most of all in the magnets Fe and FeSn, at 1.7 and 2.6 times the measured."}, "notes": ["BoltzTraP2 interpolated the bands from 1224 irreducible k-points. The sums over the Fermi surface are at 300 K, without spin–orbit coupling. The plasma frequency is Drude's, unscreened. All electrons are taken to have one mean free path λ, which isn't calculated. Correlations that make electrons heavier are left out."], "values": {"plasma_frequency_eV": 3.87, "rms_fermi_velocity_1e5_m_per_s": 4.28, "resistivity_times_mean_free_path_1e-16_ohm_m2": 15.2, "lowest_plasma_frequency_eV": 2.81, "highest_plasma_frequency_eV": 4.81, "resistivity_times_mean_free_path_along_best_axis_1e-16_ohm_m2": 10.5, "resistivity_times_mean_free_path_along_worst_axis_1e-16_ohm_m2": 26.7}, "structure": {"cell": {"a": 10, "b": 4.069, "c": 7.069, "beta": 123.87}, "sites": [["La", "4i", 0.0656, 0, 0.3055], ["Ni", "4i", 0.3584, 0, 0.3188], ["Zn", "4i", 0.2995, 0, 0.9164]], "relaxed_in": "r²SCAN", "starting_structure": "a calculated one from the Alexandria database"}, "ground_state": {"method": "r²SCAN", "program": "dft", "energy_above_hull_meV_per_atom": 0, "magnetic_order": "none"}, "notes_on_the_results": {"notes": ["The plasma frequency is 4.81 eV along b, 3.71 at 7° from c and 2.81 at 7° from the normal to the bc plane, with a root mean square of 3.87. On their own k-mesh, these sums have 0.62 states per eV and atom at the Fermi level.", "The resistivity times λ is 10.5 × 10⁻¹⁶ Ω m² along b, 15.4 at 7° from c and 26.7 at 7° from the normal to the bc plane, with a harmonic mean of 15.2."]}, "run_times": {"this_property": ["r²SCAN single point with band energies, 5 runs (6 atoms, 400 k-points): from 8 s (bands at 186 k-points) to 19 s (bands at 320 k-points) on 16 vCPUs, summing to 62 s.", "BoltzTraP2, band interpolation and Boltzmann transport, 3 runs (6 atoms, 4 bands): from 4 s (186 irreducible k-points) to 6 s (1,224 irreducible k-points) on 4 vCPUs (Intel Xeon), summing to 14 s.", "Together these used 17 vCPU-minutes."]}}